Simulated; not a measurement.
{"formula": "Fe3Ni", "space_group": "Immm", "property": "electric field gradients and quadrupole couplings", "method": {"name": "r²SCAN", "program": "our DFT code", "known_error": "In our tests on 74 crystals, none a known magnet or with a U, 83 quadrupole couplings lay typically 10% from the measured ones, but small ones can be far off, and in four salts with nearly degenerate d orbitals Fe's Mössbauer splittings were mostly 1.6 to 3 times too large."}, "notes": ["The gradients are for atoms at rest. Vzz is the tensor's principal value of largest size. A coupling is the size of eQVzz/h, for the isotope's tabulated quadrupole moment Q (Stone, IAEA, INDC(NDS)-0833, 2021). A site's number counts its element's sites in the structure's order.", "The gradient at Ni is less sure than the known error says. In our repeats of gradients over 0.3 × 10²¹ V/m² that passed our other checks, our DFT code's and VASP's sizes differed by over a quarter at 17 of 48 sites of Ni and 12 of 44 of Ir, against 4% of all others.", "The gradients are those of the magnetic state, whose order, uneven filling of the orbitals or slight distortion can give a site a gradient or an asymmetry that the structure's symmetry forbids. Where it makes a site's atoms differ, the largest is given. An NQR line leaves out the hyperfine field of that order, which would split it.", "The remaining notes are on the crystal's structure and ground state.", "r²SCAN puts the magnetic metals Cr, Fe and Co too low in energy beside many of their compounds, so one that has been made can seem unstable, most of all where that element is among its competing phases.", "r²SCAN can give a metal moments that are too large, or that the real one lacks, and can choose the wrong order."], "caution": "Some of these results are doubtful; see the notes after them.", "values": {"sites": {"Fe1": {"Vzz_1e21_V_per_m2": 5.01, "asymmetry": 0.71}, "Fe2": {"Vzz_1e21_V_per_m2": 2.74, "asymmetry": 0.12}, "Ni": {"Vzz_1e21_V_per_m2": 0.81, "asymmetry": 0.64, "Vzz_axis": "along a", "isotope": "61Ni", "quadrupole_coupling_size_MHz": 3.16, "highest_NQR_line_MHz": 1.69}}}, "structure": {"cell": {"a": 2.894, "b": 3.997, "c": 8.012}, "sites": [["Fe", "2a", 0, 0, 0], ["Fe", "4j", 0.5, 0, 0.2491], ["Ni", "2c", 0.5, 0.5, 0]], "relaxed_in": "r²SCAN", "starting_structure": "a calculated one from the Alexandria database"}, "ground_state": {"method": "r²SCAN", "program": "our DFT code", "energy_above_hull_meV_per_atom": 30, "magnetic_order": "ferromagnetic"}, "notes_on_the_results": {"notes": ["By Löwdin's projections, Ni's d orbitals hold 8.75 electrons, and dxy + dx²−y² − (dxz + dyz)/2 − dz² is −0.04, with z along the axis of Vzz. These counts move charge from anions to cations, so they compare only between sites with like neighbours, and to about 0.03 electron. A positive imbalance makes Vzz more positive, but uneven p orbitals, which aren't counted, often outweigh it.", "At Fe1 and Fe2, a coarser mesh of k-points may change the gradient by up to a quarter, or by 0.04 × 10²¹ V/m² where it is small."]}, "run_times": {"this_property": ["Our DFT code, r²SCAN single point with electric field gradients, 2 runs (4 atoms, spin-polarised): 1.9 min (9,000 k-points) and 3.0 min (21,952 k-points) on 16 vCPUs (Intel Xeon).", "Our DFT code, r²SCAN single point (4 atoms, 5,184 k-points, spin-polarised): 24 s on 16 vCPUs (AMD EPYC).", "Together these used 85 vCPU-minutes."]}}